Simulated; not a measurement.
{"formula": "Hf8Pd3Zn", "space_group": "P4/mmm", "property": "electric field gradients and quadrupole couplings", "method": {"name": "r²SCAN", "program": "our DFT code", "known_error": "In our tests on 74 crystals, 83 quadrupole couplings of various elements lay typically 10% from the measured ones, and within 25% four times in five, though small ones can be far off."}, "notes": ["The gradients are for atoms at rest. Vzz is the tensor's principal value of largest size. A coupling is the size of eQVzz/h, for the isotope's tabulated quadrupole moment Q (Stone, IAEA, INDC(NDS)-0833, 2021). A site's number counts its element's sites in the structure's order.", "Spin–orbit coupling is left out, which can move the gradients at and beside Hf. In our tests it moved some heavy elements' by next to nothing, and Bi's in Bi₂Se₃ by over half."], "caution": "Some of these results are doubtful; see the notes after them.", "values": {"sites": {"Hf1": {"Vzz_1e21_V_per_m2": 7.63, "asymmetry": 0.0, "isotope": "177Hf", "quadrupole_coupling_size_MHz": 622, "highest_NQR_line_MHz": 133}, "Hf2": {"Vzz_1e21_V_per_m2": 2.88, "asymmetry": 0.0, "isotope": "177Hf", "quadrupole_coupling_size_MHz": 235, "highest_NQR_line_MHz": 50.3}, "Hf3": {"Vzz_1e21_V_per_m2": 7.01, "asymmetry": 0.0, "isotope": "177Hf", "quadrupole_coupling_size_MHz": 571, "highest_NQR_line_MHz": 122}, "Hf4": {"Vzz_1e21_V_per_m2": 6.6, "asymmetry": 0.0, "isotope": "177Hf", "quadrupole_coupling_size_MHz": 538, "highest_NQR_line_MHz": 115}, "Pd1": {"Vzz_1e21_V_per_m2": -6.17, "asymmetry": 0.0, "isotope": "105Pd", "quadrupole_coupling_size_MHz": 98.5, "highest_NQR_line_MHz": 29.6}, "Pd2": {"Vzz_1e21_V_per_m2": -6.73, "asymmetry": 0.0, "isotope": "105Pd", "quadrupole_coupling_size_MHz": 107, "highest_NQR_line_MHz": 32.2}, "Zn": {"Vzz_1e21_V_per_m2": -1.92, "asymmetry": 0.0, "Vzz_axis": "along c", "isotope": "67Zn", "quadrupole_coupling_size_MHz": 5.66, "highest_NQR_line_MHz": 1.7}}}, "structure": {"cell": {"a": 3.255, "c": 21.892}, "sites": [["Hf", "2g", 0, 0, 0.1701], ["Hf", "2g", 0, 0, 0.3281], ["Hf", "2h", 0.5, 0.5, 0.0787], ["Hf", "2h", 0.5, 0.5, 0.4201], ["Pd", "1a", 0, 0, 0], ["Pd", "2h", 0.5, 0.5, 0.2494], ["Zn", "1b", 0, 0, 0.5]], "relaxed_in": "r²SCAN", "starting_structure": "a guess, made by putting other elements into another crystal's structure, and relaxing or resizing it with learned potentials"}, "ground_state": {"method": "r²SCAN", "program": "our DFT code", "energy_above_hull_meV_per_atom": 0, "magnetic_order": "none"}, "notes_on_the_results": {"notes": ["The gradient at Pd1 and Pd2 is what is left of large parts that cancel. In our repeats of gradients over 0.3 × 10²¹ V/m² that passed our other checks, our DFT code's and VASP's sizes differed by over a quarter at 3 of 36 sites of Pd and 12 of 55 of Pt.", "At Hf1, Hf2, Hf3, Hf4, Pd1 and Pd2, a coarser mesh of k-points may change the gradient by up to a quarter, or by 0.04 × 10²¹ V/m² where it is small."]}, "run_times": {"this_property": ["Our DFT code, r²SCAN single point with electric field gradients (12 atoms, 784 k-points): 18 s on 16 vCPUs (AMD EPYC).", "Our DFT code, r²SCAN single point with electric field gradients (12 atoms, 484 k-points): 94 s on 4 vCPUs (Intel Xeon).", "Together these used 11 vCPU-minutes."]}}